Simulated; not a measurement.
{"formula": "Cu3Mg2SbO6", "space_group": "R-3c", "property": "Seebeck coefficient against doping and temperature", "of": {"carriers": "holes"}, "method": {"name": "Boltzmann equation at a constant relaxation time, on r²SCAN's bands with spin–orbit coupling", "program": "The DFT code and BoltzTraP2 26.3.1", "known_error": "In our only tests with gaps over 1 eV in r²SCAN, on three oxides and TiCoSb, whose gaps reach 2.2 eV, it fell short of all 14 measured coefficients, typically by a third. Our checks add no k-points between the lines that a note describes, so a value can occasionally be off by several times what they show, above all where many bands cross near an edge, as in a supercell."}, "notes": ["Each mass is that of one parabolic band with as many holes and the same conductivity or Seebeck coefficient.", "The values without an axis are for grains of all orientations side by side.", "While one sign of carrier conducts, the coefficient depends on how the relaxation time changes with energy, and not on its length. The second set of values has scattering in proportion to the density of states, which in doped crystals missed measurements by more, nearly always falling short, and sometimes had the wrong sign.", "Doping only moves the Fermi level in the static crystal's bands, which is crude at 10²¹ per cm³. Phonon drag and polarons are left out, and whether the crystal can be so doped or so heated isn't calculated.", "The remaining notes are on the crystal's structure and ground state.", "r²SCAN puts Cu's and Ag's filled d levels too high, so such a compound's gap is typically 0.8 to 1.5 eV too narrow, and can close."], "caution": "Some of these results are doubtful; see the notes after them.", "values": {"net_doping_per_cm3": [1e+18, 1e+19, 1e+20, 1e+21], "seebeck_coefficient_microvolt_per_K": {"300 K": [816, 618, 421, 232], "600 K": [874, 675, 477, 277], "900 K": [866, 692, 493, 292]}, "seebeck_coefficient_with_scattering_by_density_of_states_microvolt_per_K": {"300 K": [765, 567, 373, 211], "600 K": [893, 694, 497, 303], "900 K": [414, 719, 527, 328]}, "seebeck_coefficient_by_axis_microvolt_per_K": {"a": {"300 K": [824, 626, 429, 237], "600 K": [878, 680, 481, 281], "900 K": [879, 695, 497, 296]}, "c": {"300 K": [761, 562, 366, 186], "600 K": [827, 628, 430, 232], "900 K": [717, 645, 447, 247]}}, "conductivity_over_relaxation_time_1e18_per_ohm_m_s": {"300 K": [0.007, 0.07, 0.71, 7.4], "600 K": [0.0082, 0.082, 0.82, 8.3], "900 K": [0.0087, 0.086, 0.86, 8.6]}, "conductivity_over_relaxation_time_by_axis_1e18_per_ohm_m_s": {"a": {"300 K": [0.0091, 0.091, 0.92, 9.8], "600 K": [0.011, 0.11, 1.1, 11], "900 K": [0.012, 0.12, 1.2, 12]}, "c": {"300 K": [0.0028, 0.028, 0.28, 2.5], "600 K": [0.0022, 0.022, 0.22, 2.1], "900 K": [0.002, 0.019, 0.18, 1.8]}}, "undoped_seebeck_coefficient_microvolt_per_K": {"900 K": -484}, "undoped_seebeck_coefficient_with_scattering_by_density_of_states_microvolt_per_K": {"900 K": -777}, "undoped_seebeck_coefficient_by_axis_microvolt_per_K": {"a": {"900 K": -325}, "c": {"900 K": -772}}, "undoped_conductivity_over_relaxation_time_1e18_per_ohm_m_s": {"900 K": 0.0024}, "undoped_conductivity_over_relaxation_time_by_axis_1e18_per_ohm_m_s": {"a": {"900 K": 0.0024}, "c": {"900 K": 0.0026}}, "undoped_carriers_of_each_sign_per_cm3": {"900 K": 5.2e+16}, "fermi_level_below_the_valence_band_top_eV": {"300 K": [-0.17, -0.11, -0.05, 0.02], "600 K": [-0.39, -0.27, -0.15, -0.03], "900 K": [-0.63, -0.45, -0.27, -0.08]}, "conductivity_mass_in_electron_masses": {"300 K": [4.0, 4.0, 4.0, 3.8], "600 K": [3.5, 3.5, 3.4, 3.4], "900 K": [3.3, 3.3, 3.3, 3.3]}, "seebeck_mass_in_electron_masses": {"300 K": [12, 12, 12, 13], "600 K": [9.5, 9.5, 9.5, 9.1], "900 K": [7.2, 7.2, 7.2, 6.9]}, "highest_power_factor_over_relaxation_time_1e10_W_per_m_K2_s": {"300 K": 40, "600 K": 64, "900 K": 74}, "doping_at_that_power_factor_per_cm3": {"300 K": 1e+21, "600 K": 1e+21, "900 K": 1e+21}, "seebeck_coefficient_at_that_power_factor_microvolt_per_K": {"300 K": 232, "600 K": 277, "900 K": 292}, "gap_of_these_bands_eV": 1.43}, "structure": {"cell": {"a": 5.351, "c": 34.383}, "sites": [["Cu", "18e", 0.3482, 0, 0.25], ["Mg", "12c", 0, 0, 0.1671], ["Sb", "6b", 0, 0, 0], ["O", "36f", 0.0012, 0.3203, 0.5299]], "relaxed_in": "r²SCAN", "starting_structure": "a calculated one from the Open Quantum Materials Database"}, "ground_state": {"method": "r²SCAN", "program": "dft", "energy_above_hull_meV_per_atom": 0, "magnetic_order": "none"}, "notes_on_the_results": {"notes": ["The undoped crystal's own electrons and holes change the coefficient by 10 μV/K or more up to 10¹⁸ per cm³ at 900 K, and the second set's often at heavier doping and lower temperature too. Those values hang on the gap, and on giving electrons and holes the same relaxation time. r²SCAN usually makes a gap too narrow. HSE06 gives these bands a gap of 2.50 eV.", "The bands have a gap of 1.43 eV, against a gap of 1.43 eV without spin–orbit coupling.", "Within 0.3 eV of their top, the valence bands have maxima at Γ (one valley, shared by 2 bands) and at the zone-boundary point k = (0, 0, 1.5) (one valley, shared by 2 bands, 0.05 eV lower). Here k is in the reciprocal axes of the conventional cell. Valleys with a barrier of under 15 meV between them count as one. Where two bands cross, the interpolation can make the crossing look like a valley.", "The sums count the calculated bands' states within 1.2 eV of the band edges, with BoltzTraP2's limit on the Fermi function's argument (fd._FD_XMAX) set to 60. For the second set, our script finds the mean squared velocity at each energy in bins of 0.005 meV, on up to eight randomly shifted k-meshes.", "BoltzTraP2 interpolated the bands from 246 k-points that symmetry leaves distinct, and misses further points near the edges by about 1 meV. The crystal's lattice planes lie up to 11.5 Å apart, so each k-point near a band edge was put on a line of 16 across the zone, at right angles to those planes. As a check, the sums were repeated with lines of half as many, and with a Fourier series that is smoother from one line to the next, each time with other random shifts. That changes the given tables of Seebeck coefficients and conductivities by 5% or less, with a coefficient's size taken as at least 86 μV/K and at most 500.", "The undoped values hang on the gap, and the coefficient above all on the assumption that electrons and holes have the same relaxation time. At 900 K they hold only for a perfect crystal, since a real one's defects can outnumber so few carriers. At 300 and 600 K so few carriers cross the gap that they aren't given.", "The highest power factor is sought among the dopings of 10¹⁷ to 10²¹ per cm³ that give the coefficient the carriers' own sign, and leave the Fermi level within 0.5 eV of the gap. At 300, 600 and 900 K it is still rising at one of those limits."]}, "run_times": {"this_property": ["r²SCAN+SOC single point with band energies (24 atoms, 49 k-points, bands at 28 k-points): 20 s on 16 vCPUs (AMD EPYC).", "r²SCAN+SOC single point with band energies, 3 runs (24 atoms, 49 k-points): from 46 s (bands at 82 k-points) to 81 s (bands at 83 k-points) on 16 vCPUs (Intel Xeon), summing to 3.1 min.", "BoltzTraP2, band interpolation and Boltzmann transport, 3 runs (24 atoms, 18 bands): from 17 s (126 irreducible k-points) to 19 s (246 irreducible k-points) on 4 vCPUs (AMD EPYC), summing to 53 s.", "BoltzTraP2, band interpolation and search for valleys (24 atoms, 18 bands, 86 irreducible k-points): 3 s on 4 vCPUs (AMD EPYC).", "Together these used 59 vCPU-minutes."]}}